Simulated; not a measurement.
{"formula": "YMgCu", "space_group": "C2/m", "property": "relaxed structure and formation energy", "method": {"name": "r²SCAN", "program": "dft", "known_error": "On alloys and other crystals with few anions or none in our tests, it missed measured formation enthalpies by 0.05 eV per atom and volumes by 1.5% on average. Its competing phases and elements may have used any of our builds. Put on one zero, their energies agreed within 0.13 meV per atom in nine of ten, but about one magnetic run in fifty ended in another state."}, "notes": ["A learned potential took the relaxation's first steps, and DFT finished it. No distortion of lower symmetry was looked for, except any that an order of spins or orbitals brings, so the crystal may be unstable against one.", "The hull is built from a list of measured and predicted phases of these elements, in the same method. Most of those were relaxed by a learned potential and then loosely by DFT, which in a few left the potential's cell as it was.", "In our tests the cohesive energies of 22 transition metals missed by 0.4 eV per atom on average, and a compound carries its elements' errors in proportion.", "The states at the Fermi level are averaged over about 0.1 eV.", "The formation energy is relative to hcp Y (ferromagnetic in r²SCAN, unlike the real metal; the moments lower that metal by about 40 meV per Y atom), hcp Mg and fcc Cu."], "values": {"formation_energy_eV_per_atom": -0.187, "energy_above_hull_meV_per_atom": 18, "cohesive_energy_eV_per_atom": 3.43, "band_gap_eV": 0.0, "states_at_fermi_level_per_eV_per_atom": 0.71, "unenhanced_sommerfeld_coefficient_mJ_per_K2_per_mol_of_atoms": 1.66, "density_g_per_cm3": 4.5, "volume_Å3_per_atom": 21.72, "magnetic_order": "none", "dimensions_of_bonding": 3, "is_polar": false, "nearest_neighbours_Å": {"Cu–Cu": 2.51, "Mg–Cu": 2.73, "Y–Cu": 2.93}, "neighbours": {"Y": "5 Cu (2 at 2.93, 2 at 2.98 and 1 at 2.99 Å), 5 Mg (2 at 3.34 and 3 at 3.44 Å) and 3 Y (1 at 3.54 and 2 at 3.67 Å)", "Mg": "3 Cu (2 at 2.73 and 1 at 2.87 Å), 3 Mg (2 at 3.03 and 1 at 3.24 Å) and 5 Y (2 at 3.34 and 3 at 3.44 Å)", "Cu": "1 Cu at 2.51 Å, 3 Mg (2 at 2.73 and 1 at 2.87 Å) and 5 Y (2 at 2.93, 2 at 2.98 and 1 at 2.99 Å)"}, "lowest_mixture_of_other_formulas": [{"formula": "Y2MgCu2", "space_group": "P4/mbm", "share_of_atoms": 0.635, "formation_energy_eV_per_atom": -0.232, "structure_is_from": "the Materials Project"}, {"formula": "Y5Mg13Cu5", "space_group": "Cmcm", "share_of_atoms": 0.365, "formation_energy_eV_per_atom": -0.157, "structure_is_from": "the Materials Project"}], "energy_above_that_mixture_meV_per_atom": 18}, "structure": {"cell": {"a": 10.267, "b": 4.008, "c": 7.495, "beta": 122.32}, "sites": [["Y", "4i", 0.0757, 0, 0.3361], ["Mg", "4i", 0.3196, 0, 0.9225], ["Cu", "4i", 0.3671, 0, 0.3361]], "relaxed_in": "r²SCAN", "before_relaxation": {"source": "a calculated one from the Alexandria database", "space_group": "C2/m", "cell": {"a": 10.398, "b": 3.949, "c": 7.616, "beta": 122.6}, "sites": [["Y", "4i", 0.0757, 0, 0.3378], ["Mg", "4i", 0.3228, 0, 0.9247], ["Cu", "4i", 0.3651, 0, 0.3343]]}}, "notes_on_the_results": {"notes": ["Another structure of this formula, one from the Materials Project in space group P-62m, lies 17 meV per atom below the crystal. That structure has a formation energy of −0.203 eV per atom and 21.3 Å³ per atom, and is listed with 9 atoms in its primitive cell. On its own mesh of k-points, that structure's gap is zero in r²SCAN. The Materials Project or the COD lists a sample in that space group.", "No lower state came from starting with parallel or opposed spins. The first, coarse run had moments, which died in the relaxation."]}, "run_times": {"relaxation_and_ground_state": ["The learned potential PET-MAD, first guess at the structure, which DFT may not use (6 atoms): 11 s on 4 vCPUs (AMD EPYC).", "r²SCAN single point, 8 runs (6 atoms): from 11 s (240 k-points, light settings) to 29 s (240 k-points, spin-polarised, light settings) on 4 vCPUs (Intel Xeon), summing to 2.7 min.", "r²SCAN single point, 4 runs (12 atoms, spin-polarised, light settings): from 11 s (120 k-points) to 33 s (144 k-points) on 16 vCPUs (Intel Xeon), summing to 90 s.", "r²SCAN relaxation, 2 runs (6 atoms, 300 k-points, spin-polarised): 20 s (8 steps) and 22 s (7 steps) on 16 vCPUs (Intel Xeon).", "r²SCAN single point with band energies (6 atoms, 384 k-points, bands at 432 k-points): 9 s on 16 vCPUs (Intel Xeon).", "Together these used 49 vCPU-minutes."]}}